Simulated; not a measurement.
{"formula": "UPd2Ge2", "space_group": "I4/mmm", "property": "a calculation that gave no result", "of": {"calculation": "small strains"}, "method": {"name": "small strains, for the crystal as relaxed in r²SCAN", "program": "The DFT code for the ground state"}, "notes": ["The remaining notes are on the crystal's structure and ground state.", "A partly filled 5f shell has several states in r²SCAN, and a calculation can end in one that is up to 0.1 eV per atom above the lowest, with another gap and another ranking of the magnetic orders. In our tests, r²SCAN's volumes for metals with moments on uranium ran from 4% too small to 7% too large.", "DFT can miss strong correlation in the 5f bands of uranium, so the real states at the Fermi level may be quite different.", "r²SCAN can give a metal moments that are too large, or that the real one lacks, and can choose the wrong order."], "caution": "The crystal's structure or ground state is in some doubt; see the notes after the results.", "structure": {"cell": {"a": 4.209, "c": 10.454}, "sites": [["U", "2a", 0, 0, 0], ["Pd", "4d", 0, 0.5, 0.25], ["Ge", "4e", 0, 0, 0.3831]], "relaxed_in": "r²SCAN", "starting_structure": "a calculated one from the Materials Project"}, "ground_state": {"method": "r²SCAN", "program": "dft", "energy_above_hull_meV_per_atom": 0, "magnetic_order": "antiferromagnetic"}, "notes_on_the_results": {"notes": ["A strained cell's electrons did not reach self-consistency.", "The remaining notes are on the crystal's structure and ground state.", "The ground state's moments on uranium are the spins alone, without the orbital moments that spin–orbit coupling brings. The real moments on uranium, and their order, may be quite different, and in many such metals they vanish.", "In its magnetic order, a distortion strains the crystal by up to 0.8% and shifts atoms by up to 0.02 Å, which is averaged out in the structure that is given."]}, "run_times": {"this_calculation": ["r²SCAN relaxation in a fixed cell for the elastic constants (10 atoms, 1,183 k-points, spin-polarised, 5 steps): 5.8 min on 16 vCPUs (Intel Xeon).", "r²SCAN relaxation in a fixed cell for the elastic constants, 3 runs (10 atoms, 1,183 k-points, spin-polarised): from 92 s (3 steps) to 2.3 min (6 steps) on one H100 GPU, summing to 5.5 min.", "r²SCAN relaxation in a fixed cell for the elastic constants, with its SCF unconverged, 3 runs (10 atoms, 1,183 k-points, spin-polarised): 7.0 to 17 min each on 16 vCPUs, summing to 33 min.", "r²SCAN relaxation in a fixed cell for the elastic constants, with its SCF unconverged (10 atoms, 1,183 k-points, spin-polarised): 6.7 min on one H100 GPU.", "Together these used 10 vCPU-hours and 12 min of an H100."]}}